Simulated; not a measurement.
{"formula": "ZnMnAlS4", "space_group": "Imma", "property": "orbital make-up of the electronic states", "method": {"name": "r²SCAN, with Löwdin's projections of the states", "program": "our DFT code", "known_error": "In our tests on 61 crystals, our DFT code and VASP agreed within 0.05 eV on a centre and 1 point on a share nine times in ten, but another choice of orbitals often changes a share by 10 to 60% of itself, and typically moves a centre by 0.1 eV, or by 0.3 for an early metal's d and 0.7 for a metal's p."}, "notes": ["Our DFT code projects the states on free atoms' orbitals, made orthogonal by Löwdin's method, and our own script averages over energy, so counts and shares are approximate.", "A shell's centre is the mean energy of the middle 80% of its filled states, over all its element's atoms, and its marks are the means around their 10% and 90% points. Its count includes its share of the bonds, so a formally empty shell has one too.", "In our tests against measurement (in arXiv:1505.05245 and arXiv:2007.11150), r²SCAN put the d states of Zn and Cd 1.6 to 3.2 eV too high.", "Energies are from the Fermi level, and states are counted down to −12 eV, or −17 for Zn 3d, Al 3p and S 3p. A shell may have gaps between its marks, so its centre is a mean and needn't be a level. Weight in a distant band can pull a mark far out, and the centre too.", "Densities of states are of both spins, and are converged to about 5%, except beside narrow peaks and in dips. Those at the Fermi level are averaged over about 0.1 eV, so beside a steep edge they take in its tail.", "The rest of the states lies in shells that aren't named, such as most elements' outer s, or in no orbital, as between the atoms. Most metals' empty p shells aren't projected on, so their neighbours' counts and shares take in part of that weight.", "The remaining notes are on the crystal's structure and ground state.", "Without a U, r²SCAN can turn an insulating sulfide or selenide with moments into a metal, as r²SCAN did GaV₄S₈ in our tests, though most such metals had no gap in HSE06 either.", "r²SCAN can give a metal moments that are too large, or that the real one lacks, and can choose the wrong order."], "structure": {"cell": {"a": 7.153, "b": 7.178, "c": 9.914}, "sites": [["Zn", "4e", 0, 0.25, 0.626], ["Mn", "4c", 0.25, 0.25, 0.25], ["Al", "4a", 0, 0, 0], ["S", "8h", 0, 0.0151, 0.2407], ["S", "8i", 0.2291, 0.25, 0.0068]], "relaxed_in": "r²SCAN", "starting_structure": "a calculated one from the Alexandria database"}, "values": {"filled_shells": {"Zn 3d": {"electrons_per_atom": 10.0, "centre_eV": -7.35, "lower_mark_eV": -7.6, "upper_mark_eV": -6.4}, "Mn 3d": {"electrons_per_atom": 5.2, "centre_eV": -3.68, "lower_mark_eV": -5.2, "upper_mark_eV": -1.8}, "Al 3p": {"electrons_per_atom": 1.7, "centre_eV": null, "lower_mark_eV": null, "upper_mark_eV": -2.8}, "S 3p": {"electrons_per_atom": 4.9, "centre_eV": -3.64, "lower_mark_eV": -6.4, "upper_mark_eV": -1.7}}, "states_at_the_fermi_level_per_eV_per_atom": 0.23, "mean_states_per_eV_per_atom_in_ranges_from_the_fermi_level": {"−1.5 to 0 eV": 0.16, "−0.3 to 0 eV": 0.2, "0 to 0.3 eV": 0.26, "0 to 1.5 eV": 0.19}, "shares_at_the_fermi_level_percent": {"S 3p": 62, "Mn 3d": 32, "Al 3p": 1, "Zn 3d": 1, "the rest": 5}, "states_at_the_fermi_level_per_eV_per_atom_of_its_element": {"Zn 3d": 0.009, "Mn 3d": 0.51, "Al 3p": 0.01, "S 3p": 0.25}}, "ground_state": {"method": "r²SCAN", "program": "our DFT code", "energy_above_hull_meV_per_atom": 23, "magnetic_order": "ferromagnetic"}, "notes_on_the_results": {"notes": ["Part of Al 3p lies far down, among the s bands, which pull its lower mark down to −14.1 eV, and can pull its centre too, which comes out at −8.36 eV, so neither is given as a value.", "Within 1.5 eV of the Fermi level the density of states, per eV and atom and averaged over about 0.1 eV, is highest (0.45) at the upper end of that range. Within 1.5 eV of the Fermi level it is lowest (0.025) at +0.75 eV."]}, "run_times": {"this_property": ["Our DFT code, r²SCAN single point with density of states (14 atoms, 7×7×7 k-mesh, 13×13×13 k-mesh for the density of states, spin-polarised): 2.4 min on 16 vCPUs (AMD EPYC)."]}}